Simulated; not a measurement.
{"formula": "Nb5Co", "space_group": "Cmmm", "property": "electric field gradients and quadrupole couplings", "method": {"name": "r²SCAN", "program": "dft", "known_error": "In our tests on 74 crystals, none a known magnet or with a U, 83 quadrupole couplings lay typically 10% from the measured ones, but small ones can be far off, and in four salts with nearly degenerate d orbitals Fe's Mössbauer splittings were mostly 1.6 to 3 times too large."}, "notes": ["The gradients are for atoms at rest. Vzz is the tensor's principal value of largest size. A coupling is the size of eQVzz/h, for the isotope's tabulated quadrupole moment Q (Stone, IAEA, INDC(NDS)-0833, 2021). A site's number counts its element's sites in the structure's order.", "The gradients are those of the magnetic state, whose order, uneven filling of the orbitals or slight distortion can give a site a gradient or an asymmetry that the structure's symmetry forbids. Where it makes a site's atoms differ, the largest is given. An NQR line leaves out the hyperfine field of that order, which would split it.", "The remaining notes are on the crystal's structure and ground state.", "r²SCAN puts the magnetic metals Cr, Fe and Co too low in energy beside many of their compounds, so one that has been made can seem unstable, most of all where that element is among its competing phases.", "r²SCAN can give a metal moments that are too large, or that the real one lacks, and can choose the wrong order."], "caution": "Some of these results are doubtful; see the notes after them.", "values": {"sites": {"Nb1": {"Vzz_1e21_V_per_m2": -2.3, "asymmetry": 0.69, "Vzz_axis": "along c", "isotope": "93Nb", "quadrupole_coupling_size_MHz": 17.8, "highest_NQR_line_MHz": 2.85}, "Nb2": {"Vzz_1e21_V_per_m2": 1.72, "asymmetry": 0.99, "isotope": "93Nb", "quadrupole_coupling_size_MHz": 13.3, "highest_NQR_line_MHz": 2.03}, "Nb3": {"Vzz_1e21_V_per_m2": -2.29, "asymmetry": 0.4, "Vzz_axis": "along c", "isotope": "93Nb", "quadrupole_coupling_size_MHz": 17.7, "highest_NQR_line_MHz": 2.91}, "Co": {"Vzz_1e21_V_per_m2": 3.46, "asymmetry": 0.41, "isotope": "59Co", "quadrupole_coupling_size_MHz": 35.2, "highest_NQR_line_MHz": 7.41}}}, "structure": {"cell": {"a": 4.578, "b": 13.542, "c": 3.262}, "sites": [["Nb", "2a", 0, 0, 0], ["Nb", "4i", 0, 0.3396, 0], ["Nb", "4j", 0, 0.1641, 0.5], ["Co", "2c", 0.5, 0, 0.5]], "relaxed_in": "r²SCAN", "starting_structure": "a calculated one from the Alexandria database"}, "ground_state": {"method": "r²SCAN", "program": "dft", "energy_above_hull_meV_per_atom": 49, "magnetic_order": "ferromagnetic"}, "notes_on_the_results": {"notes": ["By Löwdin's projections, Nb1's d orbitals hold 4.37 electrons, and dxy + dx²−y² − (dxz + dyz)/2 − dz² is −0.03, with z along the axis of Vzz; Nb2's d orbitals hold 4.36 electrons, and dxy + dx²−y² − (dxz + dyz)/2 − dz² is −0.10, with z along the axis of Vzz; Nb3's d orbitals hold 4.41 electrons, and dxy + dx²−y² − (dxz + dyz)/2 − dz² is −0.01, with z along the axis of Vzz. These counts move charge from anions to cations, so they compare only between sites with like neighbours, and to about 0.03 electron. A positive imbalance makes Vzz more positive, but uneven p orbitals, which aren't counted, often outweigh it.", "At Co, a coarser mesh of k-points may change the gradient by up to a quarter, or by 0.04 × 10²¹ V/m² where it is small.", "Where the asymmetry is near 1, Vzz's sign and axis say little.", "The remaining notes are on the crystal's structure and ground state.", "A non-collinear magnetic order, of which none was calculated, is likely to be lower."]}, "run_times": {"this_property": ["r²SCAN single point with electric field gradients, 2 runs (6 atoms, spin-polarised): 38 s (1,800 k-points) and 78 s (3,672 k-points) on 16 vCPUs (AMD EPYC).", "r²SCAN single point (6 atoms, 864 k-points, spin-polarised): 80 s on 4 vCPUs (AMD EPYC).", "Together these used 36 vCPU-minutes."]}}